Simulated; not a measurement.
{"formula": "Y2Ga", "space_group": "I4/mcm", "property": "plasma frequency and Fermi velocity", "method": {"name": "r²SCAN", "program": "The DFT code and BoltzTraP2 26.3.1", "known_error": "In our tests on 28 metals, its plasma frequencies missed the measured ones by 13% in the median and were mostly too high, most of all in the magnets Fe and FeSn, at 1.7 and 2.6 times the measured."}, "notes": ["BoltzTraP2 interpolated the bands from 3900 irreducible k-points. The sums over the Fermi surface are at 300 K, without spin–orbit coupling. The plasma frequency is Drude's, unscreened. All electrons are taken to have one mean free path λ, which isn't calculated. Correlations that make electrons heavier are left out.", "These are the figures of the magnetic order that is given, and can change much with that order.", "The remaining notes are on the crystal's structure and ground state.", "r²SCAN can give a metal moments that are too large, or that the real one lacks, and can choose the wrong order."], "caution": "The crystal's structure or ground state is in some doubt; see the notes after the results.", "structure": {"cell": {"a": 7.147, "c": 6.435}, "sites": [["Y", "8h", 0.1765, 0.6765, 0], ["Ga", "4a", 0, 0, 0.25]], "relaxed_in": "r²SCAN", "starting_structure": "a calculated one from the Alexandria database"}, "values": {"plasma_frequency_eV": 3.25, "rms_fermi_velocity_1e5_m_per_s": 4.07, "resistivity_times_mean_free_path_1e-16_ohm_m2": 20.2, "lowest_plasma_frequency_eV": 2.66, "highest_plasma_frequency_eV": 4.18, "resistivity_times_mean_free_path_along_best_axis_1e-16_ohm_m2": 13.7, "resistivity_times_mean_free_path_along_worst_axis_1e-16_ohm_m2": 26.4}, "ground_state": {"method": "r²SCAN", "program": "dft", "energy_above_hull_meV_per_atom": 60, "magnetic_order": "antiferromagnetic"}, "notes_on_the_results": {"notes": ["The plasma frequency is 2.66 eV in the ab plane and 4.18 along c, with a root mean square of 3.25. On their own k-mesh, these sums have 0.67 states per eV and atom at the Fermi level.", "The resistivity times λ is 26.4 × 10⁻¹⁶ Ω m² in the ab plane and 13.7 along c, with a harmonic mean of 20.2.", "The remaining notes are on the crystal's structure and ground state.", "Another structure of this formula, one built by analogy with a form of Y₂Al, in space group Pnma, lies 23 meV per atom below the crystal."]}, "run_times": {"this_property": ["r²SCAN single point with band energies, 11 runs (6 atoms, 500 k-points, spin-polarised): from 14 s (bands at 95 k-points) to 67 s (bands at 1,300 k-points) on 16 vCPUs (Intel Xeon), summing to 5.8 min.", "BoltzTraP2, band interpolation and Boltzmann transport, 4 runs (6 atoms, 12 bands): from 5 s (95 irreducible k-points) to 17 s (1,408 irreducible k-points) on 4 vCPUs (Intel Xeon), summing to 41 s.", "BoltzTraP2, band interpolation and Boltzmann transport (6 atoms, 12 bands, 3,900 irreducible k-points): 42 s on 32 vCPUs (AMD EPYC).", "Together these used 2.0 vCPU-hours."]}}